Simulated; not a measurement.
{"guest": "Sb", "face": "Rh(211)", "about": "Sb in place of Rh, from the face inwards. That bears on whether it gathers at the face of a growing film of Rh, or is buried in it. The face was cut from the crystal with a = 3.81 Å. It has (111) terraces three atoms wide, between (100) steps. In r²SCAN+rVV10 a thinner clean slab has a lower magnetic state, which isn't used.", "method": "Plane-wave PAW DFT in VASP 6.6.1, with its usual datasets at 450 eV. rev-vdW-DF2 made the structures, from the proposals of the learned potential PET-MAD. RPBE, BEEF-vdW and r²SCAN+rVV10 are single points on those, with all lengths scaled to each one's own lattice. The face is an ideal one, in a small cell with no other defect, and energies are electronic unless they say otherwise. The slab is Rh56, 10.0 Å thick with its lowest 16 atoms held, in a cell of 0.71 nm² by 23.6 Å. Its k-mesh is 3×3 for structures and 4×4 shifted for energies, which are extrapolated from a Gaussian smearing of 0.2 eV, and have a dipole correction. The slab's runs have no spin, and each state was tested for a magnet from one start in rev-vdW-DF2. Against rev-vdW-DF2's, lengths are +1.2% in RPBE, +1.2% in BEEF-vdW, -0.3% in r²SCAN+rVV10. The guest is counted from SbH3 less 3/2 H2, in the gas, and the atom that it replaces from solid Rh.", "search": "One Rh atom was replaced in each of 4 of its planes. At each site, PET-MAD relaxed 32 starts up to 1.5 Å off the site, and DFT the lowest one or two that stayed within 2.4 Å of it and left the other atoms on theirs. Any structure in which whole planes of the film had slid was set aside, even if lower, since these values are for the unfaulted film. The guest may be lower between the atoms, on top of the face, or where a neighbour has filled the site, none of which is sought here, and nor is any barrier.", "known_errors": ["Our check against measurements, mostly quoted ones, had only lone atoms in pure metals, with no halogen and only two on a lattice site. It added the interstitials' zero-point energies. For the deepest H's energy against the enthalpy of solution in the bulk, in 14 cases (H), rev-vdW-DF2 was off by a mean 0.11 eV (24% of their mean size), and by 21% in the changes between them, which met our mark. The first figure is 42% in RPBE, 52% in BEEF-vdW and 23% in r²SCAN+rVV10. For the face's state against the deepest, beside the enthalpy of segregation, in 15 cases (C, S, Si and H), rev-vdW-DF2 was off by a mean 0.29 eV (23% of their mean size), and by 56% in the changes between them, which missed our mark. The first figure is 25% in RPBE, 25% in BEEF-vdW and 30% in r²SCAN+rVV10. Those on a lattice site were off by 0.70 eV (50%) and 0.75 eV (79%), against measurements that we had marked beforehand as weak.", "In random samples, the differences between a case's states and tops moved by a mean 0.01 eV (1% of their mean size) and at most 0.10 eV, in 174 cases, with two more k-points each way in rev-vdW-DF2. Lone atoms' formation energies then moved by a mean 0.01 eV (1% of their mean size) and at most 0.14 eV, in 171 cases. The Bader charges' grid wasn't tested.", "Our DFT code, a second code with its own datasets, differed on the energies between states and tops by a mean 0.02 eV (1% of their mean size) and at most 0.14 eV, in 122 cases, and in r²SCAN+rVV10 by a mean 0.02 eV (1% of their mean size) and at most 0.15 eV, in 122 cases. It didn't repeat the formation energies.", "On lattice sites, a larger slab moved those differences in rev-vdW-DF2 by a mean 0.11 eV (13% of their mean size) and at most 0.53 eV, in 18 cases, and the formation energies by a mean 0.09 eV (5% of their mean size) and at most 0.59 eV, in 20 cases.", "Between the atoms, a larger slab moved those differences in rev-vdW-DF2 by a mean 0.08 eV (4% of their mean size) and at most 0.37 eV, in 9 cases, and the formation energies by a mean 0.05 eV (4% of their mean size) and at most 0.20 eV, in 9 cases.", "With three times the starts, on the same potential, 1 of 119 states and 1 of 15 tops were new or over 0.05 eV lower."], "sites": [{"site_under_the_outermost_atoms_Å": 0.0, "the_guest_lies": "in the site", "formation_energy_eV": {"rev-vdW-DF2": -4.15, "RPBE": -3.47, "BEEF-vdW": -3.85, "r²SCAN+rVV10": -4.3, "range": "0.83 eV, 21% of their mean size", "signs": "agree"}, "energy_over_that_at_4.5_Å_eV": {"rev-vdW-DF2": -2.56, "RPBE": -2.27, "BEEF-vdW": -2.17, "r²SCAN+rVV10": -2.63, "range": "0.46 eV, 19% of their mean size", "signs": "agree"}, "in_rev-vdW-DF2": {"move_off_the_site_Å": 0.25, "height_over_the_clean_face's_outermost_atoms_Å": 0.23, "nearest_neighbours_Å": {"Rh": [2.73, 2.76, 2.76, 2.8, 2.8, 2.81, 2.81]}, "bader_charge_e": 0.41, "largest_move_of_a_film_atom_Å": 0.07, "it_and_its_neighbours_Å": "Sb 0.00 0.00 0.23; Rh 1.69 -1.38 -1.40; Rh 1.67 2.19 0.03; Rh -1.81 -2.08 0.03; Rh -0.91 2.48 -0.71; Rh -2.61 0.39 -0.71; Rh 0.83 1.06 -2.23; Rh -0.88 -1.03 -2.23"}}, {"site_under_the_outermost_atoms_Å": 0.7, "the_guest_lies": "in the site", "formation_energy_eV": {"rev-vdW-DF2": -3.44, "RPBE": -2.84, "BEEF-vdW": -3.27, "r²SCAN+rVV10": -3.57, "range": "0.73 eV, 22% of their mean size", "signs": "agree"}, "energy_over_that_at_4.5_Å_eV": {"rev-vdW-DF2": -1.85, "RPBE": -1.64, "BEEF-vdW": -1.59, "r²SCAN+rVV10": -1.91, "range": "0.32 eV, 18% of their mean size", "signs": "agree"}, "in_rev-vdW-DF2": {"move_off_the_site_Å": 0.33, "height_over_the_clean_face's_outermost_atoms_Å": -0.4, "nearest_neighbours_Å": {"Rh": [2.69, 2.69, 2.73, 2.73, 2.77, 2.77, 2.9, 2.9, 2.95]}, "bader_charge_e": 0.54, "largest_move_of_a_film_atom_Å": 0.06, "it_and_its_neighbours_Å": "Sb 0.00 0.00 -0.40; Rh 0.89 -2.50 0.02; Rh 2.63 -0.37 0.02; Rh -0.79 2.41 -1.41; Rh -2.52 0.30 -1.41; Rh 1.81 2.07 -0.70; Rh -1.66 -2.19 -0.70; Rh 0.90 0.99 -2.97; Rh -0.79 -1.08 -2.98; Rh 1.79 -1.46 -2.23"}}, {"site_under_the_outermost_atoms_Å": 2.2, "the_guest_lies": "in the site", "formation_energy_eV": {"rev-vdW-DF2": -1.98, "RPBE": -1.58, "BEEF-vdW": -2.06, "r²SCAN+rVV10": -2.11, "range": "0.53 eV, 27% of their mean size", "signs": "agree"}, "energy_over_that_at_4.5_Å_eV": {"rev-vdW-DF2": -0.39, "RPBE": -0.38, "BEEF-vdW": -0.38, "r²SCAN+rVV10": -0.45, "range": "0.07 eV, 18% of their mean size", "signs": "agree"}, "in_rev-vdW-DF2": {"move_off_the_site_Å": 0.05, "height_over_the_clean_face's_outermost_atoms_Å": -2.18, "nearest_neighbours_Å": {"Rh": [2.64, 2.64, 2.71, 2.71, 2.72, 2.72, 2.75, 2.75, 2.76, 2.76, 2.78, 2.78]}, "bader_charge_e": 0.8, "largest_move_of_a_film_atom_Å": 0.08, "it_and_its_neighbours_Å": "Sb 0.00 0.00 -2.18; Rh -0.90 -1.05 0.07; Rh 0.85 1.09 0.07; Rh 1.71 -1.40 -3.74; Rh -1.73 1.41 -0.65; Rh -1.70 -2.12 -2.21; Rh 1.74 2.09 -2.21; Rh -2.60 0.37 -3.00; Rh -0.88 2.47 -3.00; Rh -0.87 -1.06 -4.57; Rh 0.87 1.07 -4.57; Rh 0.88 -2.50 -1.34; Rh 2.62 -0.36 -1.34"}}, {"site_under_the_outermost_atoms_Å": 4.5, "the_guest_lies": "in the site", "formation_energy_eV": {"rev-vdW-DF2": -1.59, "RPBE": -1.2, "BEEF-vdW": -1.68, "r²SCAN+rVV10": -1.66, "range": "0.48 eV, 31% of their mean size", "signs": "agree"}, "in_rev-vdW-DF2": {"move_off_the_site_Å": 0.02, "height_over_the_clean_face's_outermost_atoms_Å": -4.52, "nearest_neighbours_Å": {"Rh": [2.72, 2.72, 2.73, 2.73, 2.73, 2.73, 2.73, 2.74, 2.74, 2.75, 2.75, 2.75]}, "bader_charge_e": 0.73, "largest_move_of_a_film_atom_Å": 0.08, "it_and_its_neighbours_Å": "Sb 0.00 0.00 -4.52; Rh -0.85 2.46 -5.30; Rh -2.58 0.34 -5.30; Rh 0.88 1.04 -6.89; Rh -0.84 -1.07 -6.89; Rh 1.74 -1.42 -6.08; Rh -0.84 -1.06 -2.15; Rh 0.87 1.03 -2.15; Rh 2.59 -0.35 -3.72; Rh 0.87 -2.47 -3.72; Rh 1.74 2.12 -4.52; Rh -1.73 -2.13 -4.52; Rh -1.74 1.42 -2.93"}}], "run_times": ["rev-vdW-DF2 single points on a crystal at several volumes in VASP (1 atoms): 361 s on 16 vCPUs (AMD EPYC).", "RPBE single points on a crystal at several volumes in VASP (1 atoms): 28 s on 16 vCPUs (Intel Xeon).", "BEEF-vdW single points on a crystal at several volumes in VASP (1 atoms): 242 s on 16 vCPUs (Intel Xeon).", "r²SCAN+rVV10 single points on a crystal at several volumes in VASP (1 atoms): 82 s on 16 vCPUs (AMD EPYC).", "a search with the learned potential PET-MAD, 5 runs (56 atoms): 41 to 101 s each on 16 vCPUs (AMD EPYC, Intel Xeon).", "rev-vdW-DF2 relaxation of a slab in VASP, with the learned potential PET-MAD choosing the steps, 6 runs (56 atoms): 1,282 to 2,022 s each on 16 vCPUs (AMD EPYC, Intel Xeon).", "rev-vdW-DF2 single point on a slab in VASP, with Bader's charges by critic2, 5 runs (56 atoms): 820 to 1,203 s each on 16 vCPUs (AMD EPYC, Intel Xeon).", "RPBE, BEEF-vdW and r²SCAN+rVV10 single points on a slab in VASP, 5 runs (56 atoms): 2,953 to 7,981 s each on 16 vCPUs (AMD EPYC, Intel Xeon).", "rev-vdW-DF2 test for spin in VASP, 5 runs (56 atoms): 4,342 to 14,941 s each on 16 vCPUs (AMD EPYC).", "rev-vdW-DF2 relaxation of a molecule, and its single points in four functionals, in VASP, 2 runs (2 to 4 atoms): 132 to 213 s each on 16 vCPUs (AMD EPYC)."]}